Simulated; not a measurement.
{"formula": "Y2Ru3Al", "space_group": "R-3m", "property": "optical response and colour of a metal", "method": {"name": "r²SCAN", "program": "dft", "known_error": "In our tests on 21 metals, its reflectance near 633 nm missed the measured one by 4 percentage points in the median, but by 19 to 28 in copper, TiN and AuAl₂, and in an earlier test by 38 in VN."}, "notes": ["The spectrum is that of independent particles, without local fields or spin–orbit coupling. The free electrons' damping isn't calculated, but taken as 0.1 eV. The transitions between bands are smeared by 0.1 eV, and their lifetimes, which would smooth peaks and dips, are left out.", "A reflectance is a flat surface's at normal incidence, and the colour is that of its mirror reflection in daylight. They and ε are means over polarisations. The film is free-standing and has that mean ε, and the sunlight is AM1.5G. The sphere is far smaller than the wavelength, and a value for a range is a mean over photon energy.", "These are the figures of the magnetic order that is given, and can change much with that order. The plasma energy and colour can be far off if the moments are false.", "The lowest plasmon is taken as the first energy at which ε₁ rises through zero with an ε₂ under 2, or under 5 if that zero is sharp. The strongest peak of energy loss can lie far higher. Over 8 eV ε₁ often grazes zero, so the plasmon can be many eV wide, and another zero could have counted. Its energy hasn't been tested against measurement.", "The remaining notes are on the crystal's structure and ground state.", "r²SCAN can give a metal moments that are too large, or that the real one lacks, and can choose the wrong order."], "caution": "The crystal's structure or ground state is in some doubt; see the notes after the results.", "values": {"unscreened_plasma_energy_of_free_electrons_eV": 4.22, "least_unscreened_plasma_energy_over_polarisations_eV": 4.06, "polarisation_of_plasmon_and_onset": "none, as they are those of the mean ε", "lowest_plasmon_eV": 15.05, "interband_onset_eV": null, "reflectance_percent": {"450 nm": 56, "550 nm": 59, "633 nm": 60, "650 nm": 61}, "permittivity_at_633_nm": {"ε1": -5.3, "ε2": 22}, "interband_ε2": {"0.5 eV": 73, "0.75 eV": 66, "1 eV": 48, "1.25 eV": 41, "1.5 eV": 31, "2 eV": 22, "3 eV": 14, "5 eV": 6.7}, "plasmonic_quality_−ε1/ε2_at_633_nm": 0.24, "colour_CIELAB": {"L*": 81, "a*": 0, "b*": 2, "C*": 2}, "sunlight_absorbed_by_an_opaque_piece_percent": 36, "daylight_through_a_10_nm_film_percent": 21, "width_of_hyperbolic_range_eV": 0.0, "absorption_of_a_small_sphere_in_water_um2_per_um3": {"400 to 700 nm": 15, "700 to 1350 nm": 4.1}, "mean_interband_ε2_from_800_to_2500_nm": 51}, "structure": {"cell": {"a": 5.43, "c": 12.693}, "sites": [["Y", "6c", 0, 0, 0.3756], ["Ru", "9d", 0.5, 0, 0.5], ["Al", "3a", 0, 0, 0]], "relaxed_in": "r²SCAN", "starting_structure": "a calculated one from the Alexandria database"}, "ground_state": {"method": "r²SCAN", "program": "dft", "energy_above_hull_meV_per_atom": 0, "magnetic_order": "ferromagnetic", "kind_of_order_is_decided_in_this_method": false}, "notes_on_the_results": {"notes": ["The free electrons' plasma energy is 4.22 eV (4.1 across c and 4.5 along c). The mean ε₁ first rises through zero at 8.78 eV, but with an ε₂ of 2.9 that is too damped to count as a plasmon. With such a loss a zero counts only if its width is under a fifth of its energy, and this one's width is more than that energy. The lowest zero that is sharp, or has little loss, is the plasmon at 15.05 eV.", "The mean ε₂ of the transitions between bands is already over 1 at 0.3 eV, the lowest energy that is looked at, so no onset is given. A clear window, in which it stays under 1 just above the plasmon, is looked for only where the plasmon lies under 5 eV.", "At 633 nm, by axis, ε is −8.5 + 23i across c and 1.1 + 22i along c. Depending on the polarisation, it reflects 64% across c and 54% along c, a contrast of 9 points by the unrounded values.", "The absorption of a small sphere of it in water has no strong, clear peak between 0.5 and 5 eV, but rises to 76 μm² per μm³ by 5 eV. The sphere's plasmon needs ε₁ near −3.5 and a small ε₂.", "From 1.88 eV to 2.09 eV, ε₁ is negative for one polarisation and positive for another. But to count as hyperbolic it has to be larger in size than ε₂ in both, and no such range is 0.05 eV wide. Within that stretch it comes nearest at 1.96 eV, where ε is −8.5 + 23i across c and 1.1 + 22i along c.", "The remaining notes are on the crystal's structure and ground state.", "The magnetic order is undecided, since the lowest states are too close to rank with confidence.", "The ground state leaves out spin–orbit coupling, which is strong on Ru, and can change or remove the moments, and with them the order and any gap."]}, "run_times": {"this_property": ["r²SCAN single point with independent-particle optics (6 atoms, 1,024 k-points, 97 bands, k·p interpolation between the k-points, spin-polarised): 2.6 min on 4 vCPUs (AMD EPYC)."]}}